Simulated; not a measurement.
{"formula": "LaHfO2N", "space_group": "I2_12_12_1", "property": "dielectric response", "method": {"name": "r²SCAN perturbation theory, at 0 K", "program": "dft", "known_error": "In our tests against measurements, in r²SCAN, electronic permittivities over 5, in transition metals' compounds, were typically 16% too high (12 crystals), and static ones over 40 were from 6 to 130% too high, the largest worst (8, mostly measured at room temperature)."}, "notes": ["The indices and the reflectance, at normal incidence, hold well below the gap and above the vibrations, and the polarisability is by Clausius and Mossotti's relation. A single permittivity is a mean over directions, and the single index and the reflectance follow from the mean electronic permittivity. The principal indices are listed lowest first, and the birefringence is their spread.", "Tensors have x along a and y in the plane of a and b, and a Born tensor is that of the atom at its site's listed position, with a row for each direction of the field. An element's sites are numbered in the structure's order.", "The listed frequencies are harmonic, at Γ and transverse, with each degenerate set given once. Stability away from Γ wasn't calculated.", "The static permittivity is for a cell that keeps its shape, so it leaves out any part from a piezoelectric strain.", "The values leave out spin–orbit coupling.", "The remaining notes are on the crystal's structure and ground state.", "The gap in r²SCAN is typically 20 to 30% too narrow, by our tests."], "caution": "Some of these results are doubtful; see the notes after them.", "structure": {"cell": {"a": 5.856, "b": 5.864, "c": 8.102}, "sites": [["La", "4a", 0.2302, 0, 0.25], ["Hf", "4b", 0.25, 0.5156, 0], ["O", "4a", 0.6464, 0, 0.25], ["O", "4c", 0, 0.25, 0.055], ["N", "4c", 0, 0.25, 0.4389]], "relaxed_in": "r²SCAN", "starting_structure": "a guess, made by putting other elements into another crystal's structure, and relaxing or resizing it with learned potentials"}, "values": {"static_permittivity": 43.1, "electronic_permittivity": 5.81, "ionic_permittivity": 37.3, "refractive_index": 2.41, "principal_refractive_indices": [2.345, 2.399, 2.487], "birefringence": 0.142, "reflectance_below_the_gap": 0.171, "electronic_polarisability_Å3_per_formula_unit": 10.2, "static_permittivity_tensor": [[34.8, 0, 0], [0, 55.6, 0], [0, 0, 38.8]], "electronic_permittivity_tensor": [[6.19, 0, 0], [0, 5.75, 0], [0, 0, 5.5]], "born_charges_e": [{"site": "La", "mean": 4.2, "tensor": [[4.4, 0, 0], [0, 4.14, 0.46], [0, 0.53, 4.05]]}, {"site": "Hf", "mean": 5.5, "tensor": [[6.07, 0, -0.59], [0, 5.28, 0], [-0.47, 0, 5.16]]}, {"site": "O1", "mean": -2.95, "tensor": [[-2.9, 0, 0], [0, -1.96, -0.52], [0, -0.26, -3.99]]}, {"site": "O2", "mean": -2.99, "tensor": [[-3.04, -0.8, 0], [-0.78, -3.63, 0], [0, 0, -2.3]]}, {"site": "N", "mean": -3.76, "tensor": [[-4.53, -1.2, 0], [-0.75, -3.83, 0], [0, 0, -2.91]]}], "infrared_active_frequencies_cm-1": [91, 97, 124, 126, 128, 156, 172, 194, 195, 196, 241, 246, 258, 392, 402, 425, 491, 502, 506, 573, 662, 839], "permittivity_that_each_adds": [10.0, 0.0, 0.46, 0.44, 2.26, 0.0, 0.05, 0.89, 4.9, 1.11, 3.45, 4.57, 7.57, 0.0, 0.22, 0.3, 0.24, 0.03, 0.23, 0.12, 0.37, 0.05], "other_optical_frequencies_cm-1": [153, 206, 254, 357, 457], "highest_polar_longitudinal_frequency_cm-1": 859}, "measured": ["Measured on LaHfO2N (Pnma): static permittivity 30."], "ground_state": {"method": "r²SCAN", "program": "dft", "energy_above_hull_meV_per_atom": 4, "magnetic_order": "none"}, "notes_on_the_results": {"notes": ["The k-mesh may be coarse for the vibrations. It wasn't refined further, since a small error in their forces would change the static permittivity by under 4%.", "Of the 37.3 that the ions add to the mean permittivity, 10.0 comes from the vibration at 91 cm⁻¹ (kinetic energy 50% La, 35% O and 14% Hf), 7.57 from that at 258 cm⁻¹ (52% O, 30% N and 15% Hf) and 4.90 from that at 195 cm⁻¹ (55% Hf, 23% O and 17% N). The polar vibrations' mean frequency, weighted by what each adds and taken over inverse squares, is 142 cm⁻¹.", "The lowest optical vibration's kinetic energy is 50% La, 35% O and 14% Hf, and the highest one's 74% N and 25% O."]}, "run_times": {"this_property": ["r²SCAN DFPT Γ-point phonons, permittivity and Born charges with their ground state (10 atoms, 4×4×4 k-mesh, further k-points of its own for the field's response): 39 s on 16 vCPUs (Intel Xeon)."]}}